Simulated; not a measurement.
{"formula": "Ti5Cu2Ga5", "space_group": "C2/m", "property": "magnetic moments under pressure", "method": {"name": "r²SCAN, from cells of slightly less and more volume with the shape and atoms relaxed, at 0 K", "program": "dft", "known_error": "In our tests of r²SCAN on three strongly magnetic metals, the net moment's fall with pressure was within 12% of the measured one in two of them, but three times too small in YFe₂, and in 29 crystals whose d ln m/d ln V was 1 or more, another meta-GGA found no magnetic order in half, and typically differed by a factor of two in the rest."}, "notes": ["The remaining notes are on the crystal's structure and ground state.", "r²SCAN can give a metal moments that are too large, or that the real one lacks, and can choose the wrong order."], "values": {"log_moment_slope_with_log_volume": 3.1, "hydrostatic_bulk_modulus_GPa": 124}, "structure": {"cell": {"a": 13.406, "b": 4.099, "c": 8.371, "beta": 127.55}, "sites": [["Ti", "2a", 0, 0, 0], ["Ti", "4i", 0.0978, 0, 0.7831], ["Ti", "4i", 0.1726, 0, 0.5185], ["Cu", "4i", 0.3483, 0, 0.9488], ["Ga", "2d", 0, 0.5, 0.5], ["Ga", "4i", 0.2589, 0, 0.2086], ["Ga", "4i", 0.4356, 0, 0.7403]], "relaxed_in": "r²SCAN", "starting_structure": "a calculated one from the Alexandria database"}, "ground_state": {"method": "r²SCAN", "program": "dft", "energy_above_hull_meV_per_atom": 46, "magnetic_order": "antiferromagnetic"}, "repeats": [{"of": "a calculation under pressure", "report": ["It gave no result. It was stopped before it finished."], "run_times": {"this_calculation": ["The learned potential PET-OMat, finite-difference Hessian to precondition DFT's relaxation (24 atoms): 13 s on 4 vCPUs (AMD EPYC)."]}}], "notes_on_the_results": {"notes": ["With 2% less and more volume (steps of 0.02 in ln V), and the shape and atoms relaxed, in the same magnetic order, the pressure changes by +2.59 and −2.37 GPa, which is a bulk modulus of 124 GPa. Each 1% of volume changes a by 0.38%, b by 0.27% and c by 0.43%, and the angles too.", "The integral of the spin density's size, which is 0.21 μB per atom, changes by −5.69% when squeezed and by +6.71% when stretched, so d ln m/d ln V is 3.10."]}, "run_times": {"this_property": ["r²SCAN relaxation in a fixed cell, 9 runs (24 atoms, 240 k-points, spin-polarised): from 2.4 min (2 steps) to 6.0 min (4 steps) on 16 vCPUs (Intel Xeon), summing to 40 min."]}}